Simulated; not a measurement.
{"formula": "GaAlAsP", "space_group": "R3m", "property": "lattice thermal conductivity", "of": {"temperature_K": 300}, "method": {"name": "the phonons' Boltzmann equation with three-phonon, four-phonon and isotope scattering, and wave-like tunnelling between branches, on forces from r²SCAN", "program": "The DFT code, phono3py 4.13 and FourPhonon 1.3, with our own scripts for the force constants", "known_error": "In our test of r²SCAN near 300 K on 44 crystals that are bonded in three dimensions, it lay typically 13% above single crystals' measured values and 50% above polycrystals', and one in ten was off by a factor of 2."}, "notes": ["Ga and Al are ordered here on sites with like surroundings, over which a real sample may mix them at random. The conductivity is the ordered model's. Scattering by disorder is left out, so the disordered alloy's may be several times lower, above all where it mixes unlike masses.", "The conductivity is a mean over directions, for the perfect lattice as it is at 0 K, whether or not that survives to this temperature.", "The force constants were fitted to the forces in 150 randomly displaced supercells, with Born charges found by perturbation theory with r²SCAN.", "The strongest bonds set the cubic forces' share, which says little of a loosely held atom.", "The carriers' medians are weighted by the heat that each mode carries, and that of the free path needn't be the product of the other two. These medians follow whichever modes still carry the heat, so more scattering can raise them.", "Branches are counted from the lowest at each wavevector.", "The phonons' mesh has 3,249 wavevectors, and a listed mode's share of the heat is that of all its equivalent wavevectors together. The modes nearest Γ also stand for the longer waves that the mesh misses, so their shares, and those of the lowest frequencies, depend on the mesh.", "The grains' walls are taken to scatter every phonon. The values by axis within one grain have the bulk crystal's tunnelling.", "Wavevectors q are in the reciprocal axes of the conventional cell.", "The remaining notes are on the crystal's structure and ground state.", "The gap in r²SCAN is typically 20 to 30% too narrow, by our tests."], "structure": {"cell": {"a": 3.937, "c": 19.294}, "sites": [["Ga", "3a", 0, 0, 0], ["Al", "3a", 0, 0, 0.4957], ["As", "3a", 0, 0, 0.8729], ["P", "3a", 0, 0, 0.3728]], "relaxed_in": "r²SCAN", "starting_structure": "a calculated one from the Alexandria database"}, "values": {"conductivity_W_per_m_K": 50, "conductivity_by_axis_W_per_m_K": {"a": 52, "b": 52, "c": 45}, "isotopically_pure_conductivity_W_per_m_K": 51, "conductivity_in_100_nm_grains_W_per_m_K": 16, "conductivity_by_axis_within_one_100_nm_grain_W_per_m_K": {"a": 17, "b": 17, "c": 15}, "frequency_below_which_heat_is_carried_in_100_nm_grains_cm-1": {"50%": 95, "90%": 166}, "percent_of_heat_by_the_lowest_three_branches_in_100_nm_grains": 64, "lattice_thermal_diffusivity_mm2_per_s": 30, "isochoric_heat_capacity_MJ_per_m3_K": 1.68, "heat_carriers": {"median_free_path_nm": 280, "median_speed_km_per_s": 3.2, "median_lifetime_ps": 85, "percent_of_heat_capacity_that_carries_half_the_heat": 1.5}, "frequency_below_which_heat_is_carried_cm-1": {"50%": 67, "90%": 126}, "percent_of_heat_by_frequency_cm-1": {"0 to 20": 5, "20 to 40": 22, "40 to 60": 15, "60 to 80": 20, "80 to 100": 17, "100 to 120": 9, "120 to 140": 5, "140 to 160": 3, "over 160": 4}, "percent_of_heat_by_branch": {"1": 31, "2": 28, "3": 22, "4": 9, "5": 8, "6": 1, "7 to 12": 1}, "modes_that_carry_the_most_heat": [{"branch": 3, "at": "q = (1/19, 0, 0)", "equivalent_wavevectors": 6, "frequency_cm-1": 33, "speed_km_per_s": 6.4, "lifetime_ps": 460, "percent_of_heat": 5.6}, {"branch": 1, "at": "q = (1/19, 0, 0)", "equivalent_wavevectors": 6, "frequency_cm-1": 17, "speed_km_per_s": 3.4, "lifetime_ps": 670, "percent_of_heat": 2.4}, {"branch": 3, "at": "q = (0, 1/19, 1/3)", "equivalent_wavevectors": 6, "frequency_cm-1": 48, "speed_km_per_s": 6.0, "lifetime_ps": 190, "percent_of_heat": 2.0}, {"branch": 2, "at": "q = (1/19, 0, 0)", "equivalent_wavevectors": 6, "frequency_cm-1": 19, "speed_km_per_s": 3.6, "lifetime_ps": 490, "percent_of_heat": 2.0}, {"branch": 1, "at": "q = (0, 1/19, 1/3)", "equivalent_wavevectors": 6, "frequency_cm-1": 23, "speed_km_per_s": 2.9, "lifetime_ps": 790, "percent_of_heat": 1.9}, {"branch": 3, "at": "q = (1/19, 1/19, 1/3)", "equivalent_wavevectors": 12, "frequency_cm-1": 64, "speed_km_per_s": 5.8, "lifetime_ps": 120, "percent_of_heat": 1.8}, {"branch": 1, "at": "q = (1/19, 1/19, 1/3)", "equivalent_wavevectors": 12, "frequency_cm-1": 37, "speed_km_per_s": 3.6, "lifetime_ps": 290, "percent_of_heat": 1.8}, {"branch": 1, "at": "q = (1/19, 0, 1/3)", "equivalent_wavevectors": 6, "frequency_cm-1": 29, "speed_km_per_s": 3.8, "lifetime_ps": 420, "percent_of_heat": 1.8}], "heat_capacity_weighted_anharmonic_linewidth_percent_of_frequency": 0.47, "cubic_forces_at_classical_thermal_displacements_percent_of_harmonic": 15, "four_phonon_percent_of_heat_carrying_phonons_scattering": 8, "tunnelling_percent_of_conductivity": 0}, "ground_state": {"method": "r²SCAN", "program": "dft", "energy_above_hull_meV_per_atom": 32, "magnetic_order": "none"}, "notes_on_the_results": {"notes": ["The conductivity would be 9% higher without four-phonon scattering, and 2% lower in the relaxation-time approximation.", "Our own correction for the longest sound waves, which phono3py's mesh samples poorly, gives 9% of the conductivity.", "By the fitted force constants, the lowest optical mode at Γ is 80 cm⁻¹, moving the atoms mostly perpendicular to c, with 38% of its kinetic energy on Ga, 37% on As, 13% on P and 12% on Al; and the lowest mode of the waves that double the cell, at q = (0, 0, 3/2), is 65 cm⁻¹, moving the atoms mostly perpendicular to c, with 51% of its kinetic energy on Ga, 21% on P and 19% on As.", "A separate calculation of its harmonic spectrum, by frozen waves, found no imaginary mode at its own wavevectors."]}, "run_times": {"this_property": ["Drawing of randomly displaced supercells: 1 s on 4 vCPUs (AMD EPYC).", "r²SCAN single point, 18 runs: from 11 s (28 atoms, 20 k-points) to 21 s (32 atoms, 18 k-points) on 16 vCPUs (AMD EPYC), summing to 4.3 min.", "r²SCAN single point, 136 runs: from 8 s (16 atoms, 20 k-points) to 32 s (32 atoms, 12 k-points) on 4 vCPUs (AMD EPYC), summing to 44 min.", "r²SCAN DFPT permittivity and Born charges with their ground state (4 atoms, 196 k-points, 784-point k-mesh for the density and further k-points of its own for the field's response): 27 s on 4 vCPUs (AMD EPYC 9R45).", "phono3py and FourPhonon, phonon Boltzmann transport with three-phonon scattering and randomly sampled four-phonon processes, after a fit of force constants to given forces (4 atoms, 3,249 three-phonon q-points): 2.8 min on 16 vCPUs (AMD EPYC).", "Together these used 4.8 vCPU-hours."]}}